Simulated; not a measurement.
{"formula": "Ag3Zn2Al6", "space_group": "R-3m", "property": "relaxed structure and formation energy", "method": {"name": "r²SCAN", "program": "dft", "known_error": "On alloys and other crystals with few anions or none in our tests, it missed measured formation enthalpies by 0.05 eV per atom and volumes by 1.5% on average. Its competing phases and elements may have used any of our builds. Put on one zero, their energies agreed within 0.13 meV per atom in nine of ten, but about one magnetic run in fifty ended in another state."}, "notes": ["A learned potential took the relaxation's first steps, and DFT finished it. No distortion of lower symmetry was looked for, except any that an order of spins or orbitals brings, so the crystal may be unstable against one.", "The hull is built from a list of measured and predicted phases of these elements, in the same method. Most of those were relaxed by a learned potential and then loosely by DFT, which in a few left the potential's cell as it was.", "In our tests the cohesive energies of 22 transition metals missed by 0.4 eV per atom on average, and a compound carries its elements' errors in proportion.", "The states at the Fermi level are averaged over about 0.1 eV.", "A label such as Ag1 counts that element's sites, in the structure's order.", "The formation energy is relative to fcc Ag, hcp Zn and fcc Al.", "Our list of phases has no other structure of this formula, so none was compared."], "structure": {"cell": {"a": 2.896, "c": 72.821}, "sites": [["Ag", "3a", 0, 0, 0], ["Ag", "6c", 0, 0, 0.2719], ["Zn", "6c", 0, 0, 0.455], ["Al", "6c", 0, 0, 0.0921], ["Al", "6c", 0, 0, 0.182], ["Al", "6c", 0, 0, 0.3641]], "relaxed_in": "r²SCAN", "before_relaxation": {"source": "a calculated one from the Alexandria database", "space_group": "R-3m", "cell": {"a": 2.93, "c": 73.638}, "sites": [["Ag", "3a", 0, 0, 0], ["Ag", "6c", 0, 0, 0.2724], ["Zn", "6c", 0, 0, 0.4542], ["Al", "6c", 0, 0, 0.0914], ["Al", "6c", 0, 0, 0.1824], ["Al", "6c", 0, 0, 0.3638]]}}, "values": {"formation_energy_eV_per_atom": 0.006, "energy_above_hull_meV_per_atom": 35, "cohesive_energy_eV_per_atom": 3.0, "band_gap_eV": 0.0, "states_at_fermi_level_per_eV_per_atom": 0.31, "unenhanced_sommerfeld_coefficient_mJ_per_K2_per_mol_of_atoms": 0.73, "density_g_per_cm3": 5.8, "volume_Å3_per_atom": 16.03, "magnetic_order": "none", "dimensions_of_bonding": 3, "is_polar": false, "nearest_neighbours_Å": {"Zn–Al": 2.72, "Ag–Al": 2.79}, "neighbours": {"Ag1": "6 Al at 2.80 Å and 6 Ag at 2.90 Å [cuboctahedron]", "Ag2": "6 Al at 2.79 Å and 6 Ag at 2.90 Å [cuboctahedron]", "Zn": "6 Al (3 at 2.72 and 3 at 2.73 Å) and 6 Zn at 2.90 Å [cuboctahedron]", "Al1": "3 Zn at 2.72 Å, 3 Ag at 2.79 Å and 6 Al at 2.90 Å [cuboctahedron]", "Al2": "3 Zn at 2.73 Å and 9 Al (3 at 2.79 and 6 at 2.90 Å) [cuboctahedron]", "Al3": "6 Ag (3 at 2.79 and 3 at 2.80 Å) and 6 Al at 2.90 Å [cuboctahedron]"}, "lowest_mixture_of_other_formulas": [{"formula": "AgAl", "space_group": "Pmmn", "share_of_atoms": 0.364, "formation_energy_eV_per_atom": -0.043, "structure_is_from": "Alexandria"}, {"formula": "Al", "share_of_atoms": 0.364}, {"formula": "AgZn2", "space_group": "Fd-3m", "share_of_atoms": 0.273, "formation_energy_eV_per_atom": -0.048, "structure_is_by_analogy": true}], "energy_above_that_mixture_meV_per_atom": 35}, "notes_on_the_results": {"notes": ["No lower state came from starting with parallel spins."]}, "run_times": {"relaxation_and_ground_state": ["The learned potential PET-MAD, first guess at the structure, which DFT may not use (11 atoms): 12 s on 4 vCPUs (Intel Xeon).", "r²SCAN single point, 5 runs (11 atoms): from 8 s (64 k-points, spin-polarised) to 15 s (625 k-points) on 4 vCPUs (AMD EPYC), summing to 62 s.", "r²SCAN relaxation, 2 runs (11 atoms, 5 steps): 7 s (256 k-points) and 15 s (625 k-points) on 16 vCPUs (AMD EPYC).", "r²SCAN single point with band energies (11 atoms, 361 k-points, bands at 136 k-points): 9 s on 16 vCPUs (AMD EPYC).", "Together these used 13 vCPU-minutes."]}}